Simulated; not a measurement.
{"formula": "CrFe3Al2", "space_group": "Cmmm", "property": "surface energy and work function", "of": {"face": "(0 2 1)", "terminations": ["half a plane of Fe, with Cr at 0.33 Å beneath it as cut", "half a plane of Fe, with Al at 0.31 Å and Fe at 0.57 Å beneath it as cut"]}, "method": {"name": "r²SCAN on a slab", "program": "dft", "known_error": "In our r²SCAN tests on four faces of Fe and Ni, work functions were 0.25 to 1.0 eV too low, and Fe's mean surface energy matched measurement; other magnets' are untested."}, "notes": ["The surface stress is rough: in our test on one face of a metal, it went from 0.8 to 1.9 N/m with the mesh and the thickness.", "The moments are sizes, for each element's outermost atoms, however deep those lie. Each is within a sphere whose radius is about 0.4 of its atom's shortest bond, so a change in that bond at the face changes the value by that alone.", "The cut leaves half of one plane on each side, and a face that ends in a whole plane can have very different values.", "The cut breaks 25.9 Fe–Al (2.48 to 2.60 Å), 20.2 Fe–Fe (2.68 to 2.99 Å), 14.4 Cr–Fe (2.43 to 2.47 Å), 11.5 Cr–Al (2.84 to 2.91 Å) and 8.6 Al–Al (2.84 to 2.94 Å) bonds per nm², for the two new faces together.", "The slab's two sides differ, so its energy and stress are their means, and any pair of numbers is in the order of the terminations.", "The slab is bare and stoichiometric. A learned potential (PET-OMat) chose its cut and starting positions, from which r²SCAN relaxed it, with its middle held. A reconstruction may have been missed, and no other thickness was tried.", "The remaining notes are on the crystal's structure and ground state.", "r²SCAN puts the magnetic metals Cr, Fe and Co too low in energy beside many of their compounds, so one that has been made can seem unstable, most of all where that element is among its competing phases.", "r²SCAN can give a metal moments that are too large, or that the real one lacks, and can choose the wrong order."], "caution": "Some of these results are doubtful; see the notes after them.", "structure": {"cell": {"a": 4.127, "b": 12.406, "c": 5.673}, "sites": [["Cr", "4i", 0, 0.1611, 0], ["Fe", "4k", 0, 0, 0.2435], ["Fe", "8n", 0, 0.3288, 0.2361], ["Al", "2b", 0.5, 0, 0], ["Al", "2c", 0.5, 0, 0.5], ["Al", "4j", 0, 0.1653, 0.5]], "relaxed_in": "r²SCAN", "starting_structure": "a calculated one from the Alexandria database", "slab": {"atoms": 72, "thickness_A": 12.6, "surface_cell": {"a": 8.25, "b": 8.61, "gamma": 102.6}}}, "values": {"mean_surface_energy_J_per_m2": 2.37, "work_function_eV": [3.98, 4.15], "mean_tensile_surface_stress_averaged_over_directions_N_per_m": 1.0, "outer_atoms_move_out_from_slab_middle_A": [{"Fe": -0.2}, {"Fe": -0.2}], "moment_within_spheres_of_topmost_atoms_μB": [{"Fe": 2.89, "Cr": 3.43}, {"Fe": 2.66, "Cr": {"least": 0.88, "greatest": 1.65}}], "their_moment_within_spheres_in_the_crystal_μB": [{"Fe": 2.11, "Cr": 0.57}, {"Fe": 2.11, "Cr": 0.57}]}, "ground_state": {"method": "r²SCAN", "program": "dft", "energy_above_hull_meV_per_atom": 165, "magnetic_order": "antiferromagnetic"}, "notes_on_the_results": {"notes": ["The slab was started in the crystal's magnetic order, and no other was tried, but the spins of some Cr atoms near a face turned over.", "Another cut of this face gives 2.4 J/m², as the mean of its two sides.", "Another cut of this face gives 2.35 J/m², as the mean of its two sides.", "Another cut of this face gives 2.37 J/m².", "The remaining notes are on the crystal's structure and ground state.", "In its magnetic order, a distortion strains the crystal by up to 1.5% and shifts atoms by up to 0.02 Å, which is averaged out in the structure that is given."]}, "run_times": {"this_property": ["The learned potential PET-OMat, first guess at the structure, which DFT may not use (24 atoms): 9 s on 4 vCPUs (Intel Xeon).", "The learned potential PET-OMat, screening and relaxations of candidate slabs, 4 runs: from 70 s (at most 96 atoms, 1 face) to 4.4 min (at most 96 atoms, 11 faces) on 16 vCPUs (AMD EPYC), summing to 8.9 min.", "r²SCAN relaxation in a fixed cell, 6 runs (spin-polarised, cell with vacuum): from 2.4 min (48 atoms, 30 k-points, 5 steps) to 55 min (72 atoms, 25 k-points, 23 steps) on 16 vCPUs (Intel Xeon), summing to 2.8 h.", "r²SCAN single point, 9 runs (spin-polarised): from 57 s (24 atoms, 756 k-points) to 27 min (72 atoms, 49 k-points, cell with vacuum) on 16 vCPUs (Intel Xeon), summing to 68 min.", "Together these used 66 vCPU-hours.", "These runs were for 6 cuts of its faces together."]}}